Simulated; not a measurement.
{"formula": "C18H28F6O6Zn", "space_group": "P-1", "property": "band gap", "method": {"name": "HSE06, without phonons or spin–orbit coupling, but for the values that name the coupling", "program": "dft", "known_error": "In our tests on crystals of molecules or rare-gas atoms, HSE06's gap was 2 to 4.6 eV narrower than our G₀W₀'s and 3.8 narrower than one measured band gap, though 0.3 above one edge of absorption."}, "notes": ["Coordinates of k are in the reciprocal axes of the conventional cell."], "values": {"band_gap_eV": 4.37, "gap_type": "direct", "valence_top_at": "zone-boundary point k = (0, 0.5, 0.5)", "conduction_bottom_at": "zone-boundary point k = (0, 0.5, 0.5)", "least_direct_gap_eV": 4.37, "band_gap_with_spin_orbit_eV": 4.37}, "structure": {"cell": {"a": 5.338, "b": 8.568, "c": 11.802, "alpha": 78.7, "beta": 82.22, "gamma": 88.67}, "sites": [["Zn", "1a", 0, 0, 0], ["H", "2i", 0.0658, 0.4357, 0.6705], ["H", "2i", 0.0376, 0.3129, 0.5682], ["H", "2i", 0.0885, 0.6438, 0.0428], ["H", "2i", 0.152, 0.9839, 0.6322], ["H", "2i", 0.2757, 0.4606, 0.5385], ["H", "2i", 0.2754, 0.6404, 0.9064], ["H", "2i", 0.3508, 0.9081, 0.3897], ["H", "2i", 0.3649, 0.7245, 0.4874], ["H", "2i", 0.3388, 0.7334, 0.2285], ["H", "2i", 0.4117, 0.4018, 0.7911], ["H", "2i", 0.3688, 0.5617, 0.3375], ["H", "2i", 0.4186, 0.6081, 0.0373], ["H", "2i", 0.4066, 0.1295, 0.5195], ["H", "2i", 0.4836, 0.8674, 0.9449], ["C", "2i", 0.084, 0.1024, 0.2115], ["C", "2i", 0.0939, 0.0015, 0.7199], ["C", "2i", 0.1712, 0.373, 0.6074], ["C", "2i", 0.1829, 0.2345, 0.2647], ["C", "2i", 0.2001, 0.1316, 0.7563], ["C", "2i", 0.2724, 0.6734, 0.9915], ["C", "2i", 0.3593, 0.2554, 0.6658], ["C", "2i", 0.4791, 0.8179, 0.4278], ["C", "2i", 0.4738, 0.6545, 0.2733], ["O", "2i", 0.1607, 0.1554, 0.8588], ["O", "2i", 0.1856, 0.1067, 0.1069], ["O", "2i", 0.3091, 0.8406, 0.9795], ["F", "2i", 0.0698, 0.239, 0.3729], ["F", "2i", 0.15, 0.3779, 0.1979], ["F", "2i", 0.4328, 0.2178, 0.2704]], "relaxed_in": "r²SCAN+rVV10", "starting_structure": "a measured one from the Crystallography Open Database"}, "ground_state": {"method": "r²SCAN+rVV10", "program": "dft", "energy_above_hull_meV_per_atom": 205, "band_gap_eV": 3.18, "magnetic_order": "none"}, "notes_on_the_results": {"notes": ["Spin–orbit coupling doesn't change the gap in r²SCAN on this structure, and so is taken not to change HSE06's.", "The remaining notes are on the crystal's structure and ground state.", "Its volume ends 6% smaller than in the measured structure from which it began. The calculation leaves out thermal and zero-point expansion."]}, "run_times": {"this_property": ["HSE06 single point with band energies (59 atoms, 12 k-points, bands at 4 k-points): 59 s on 16 vCPUs (Intel Xeon).", "r²SCAN single point, 2 runs (59 atoms): 11 s (20 k-points) and 14 s (84 k-points) on 16 vCPUs.", "r²SCAN single point with band energies, 2 runs (59 atoms, 20 k-points): 18 s (bands at 60 k-points) and 20 s (bands at 105 k-points) on 16 vCPUs.", "r²SCAN+SOC single point with band energies (59 atoms, 20 k-points, with a search for the band edges over many further k-points): 44 s on 16 vCPUs (Intel Xeon).", "Together these used 44 vCPU-minutes.", "Of these, the runs added for a study of the band edges with spin–orbit coupling (methods run: r²SCAN, r²SCAN+SOC) used 29 vCPU-minutes.", "A calculation may also rest on runs that weren't added for it."]}}